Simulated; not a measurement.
{"formula": "Ba2LuInSe5", "space_group": "Cmc2_1", "property": "effective masses", "method": {"name": "r²SCAN+rVV10 without spin–orbit coupling or phonons, as the bare bands' conductivity masses, averaged over each edge's carriers at 300 K", "program": "The DFT code and BoltzTraP2 26.3.1", "known_error": "In our tests against HSE06 with spin–orbit coupling, r²SCAN's mean masses were 8% off for the electrons of 12 semiconductors and 13% off for the holes of nine, which were mostly too light."}, "notes": ["A carrier's mass is the harmonic mean over directions.", "The distance to the next band is the least at one k-point, among the states within 0.1 eV of the edge.", "Spin–orbit coupling on its heavy atoms can change the masses markedly.", "The remaining notes are on the crystal's structure and ground state.", "The gap in r²SCAN+rVV10 is typically 20 to 30% too narrow, by our tests."], "structure": {"cell": {"a": 4.232, "b": 18.725, "c": 13.304}, "sites": [["Ba", "4a", 0, 0.1179, 0], ["Ba", "4a", 0, 0.1337, 0.3692], ["Lu", "4a", 0, 0.211, 0.664], ["In", "4a", 0, 0.4477, 0.2447], ["Se", "4a", 0, 0.052, 0.6304], ["Se", "4a", 0, 0.291, 0.0274], ["Se", "4a", 0, 0.3116, 0.31], ["Se", "4a", 0, 0.3547, 0.6816], ["Se", "4a", 0, 0.4949, 0.9159]], "relaxed_in": "r²SCAN+rVV10", "starting_structure": "a calculated one from the Open Quantum Materials Database"}, "values": {"electron_mass_mₑ": 0.27, "electron_masses_by_direction_mₑ": {"along a": 0.18, "along c": 0.29, "along b": 0.52}, "electron_density_of_states_mass_mₑ": 0.28, "effective_density_of_conduction_states_at_300_K_per_cm3": 3.7e+18, "conduction_bottom_at": "Γ", "distance_to_the_next_conduction_band_eV": 0.52, "hole_mass_mₑ": 1.1, "hole_masses_by_direction_mₑ": {"along b": 0.56, "along c": 2.1, "along a": 2.4}, "hole_density_of_states_mass_mₑ": 1.3, "effective_density_of_valence_states_at_300_K_per_cm3": 3.8e+19, "valence_top_at": "Γ", "distance_to_the_next_valence_band_eV": 0.01}, "ground_state": {"method": "r²SCAN+rVV10", "program": "dft", "energy_above_hull_meV_per_atom": 0, "magnetic_order": "none"}, "run_times": {"this_property": ["r²SCAN+rVV10 single point with band energies, 6 runs (18 atoms, 20 k-points): from 16 s (bands at 28 k-points) to 2.4 min (bands at 320 k-points) on 16 vCPUs (AMD EPYC), summing to 7.3 min.", "BoltzTraP2, band interpolation and Boltzmann transport (18 atoms, 8 bands, 351 irreducible k-points): 13 s on 4 vCPUs (AMD EPYC).", "Together these used 2.0 vCPU-hours."]}}